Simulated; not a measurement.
{"property": "capture of carriers at a defect's level", "host": "Hf₀.₅Zr₀.₅O₂ in hafnia's polar orthorhombic form, with Hf and Zr in alternate (001) planes", "formula": "HfZrO4", "space_group": "Pc", "defect": "La on a site of Zr next to Y on a site of Hf", "symbol": "La_Zr–Y_Hf", "level": "(-1/-2)", "series": ["Capture at the levels of La_Zr–Y_Hf in Hf₀.₅Zr₀.₅O₂ in hafnia's polar orthorhombic form, with Hf and Zr in alternate (001) planes", "Capture at the (-1/-2) level of La_Zr in Hf₀.₅Zr₀.₅O₂ in hafnia's polar orthorhombic form, with Hf and Zr in alternate (001) planes, alone and with a neighbouring defect", "Capture at the (-1/-2) level of Y_Hf in Hf₀.₅Zr₀.₅O₂ in hafnia's polar orthorhombic form, with Hf and Zr in alternate (001) planes, alone and with a neighbouring defect"], "method": "Every value is calculated by DFT, and not measured, in our plane-wave PAW DFT code. Each is under its method's name: the screened hybrid HSE06; DD-r²SCAN, which is r²SCAN with a share of 1/ε∞ = 0.205 of unscreened exact exchange; the middle-range hybrid HISS; or plain r²SCAN, whose gap is too narrow. The cell has 144 sites, on r²SCAN's lattice, with one mean-value k-point and smooth cutoffs centred on 510 eV (HSE06 and HISS) and 540 eV (DD-r²SCAN and r²SCAN). Each charge's start came from a search of many sites, shapes and spins in r²SCAN and HSE06, on an earlier build. HSE06 relaxed those starts. To find two states that a downhill path joins, one charge's structure is then given the other charge and relaxed. Each method relaxed both states at those spins, and followed each along the line through the minima, with closed shells kept unpolarised. Lower electronic states were searched for at both minima's structures, and not at the other points. The points take a looser SCF tolerance than the default, which moved a test's energy by under 0.2 meV. Where the carrier leaves its orbital on the defect, the difference of the two curves is extended as a straight line. Levels have Kumagai and Oba's correction (Phys. Rev. B 89, 195205), and count from that method's own band edges. The ions beyond the cell are added, as a second vibration that a point charge displaces, to the relaxation energies, Huang–Rhys factors, light, barriers and cross-sections. Cross-sections follow Alkauskas, Yan and Van de Walle (Phys. Rev. B 90, 075202), on each method's anharmonic curves. All take HSE06's electron–phonon coupling with the bands within 26 meV of the edge, uncorrected for the cell's charge, and a point charge's Sommerfeld factor at HSE06's harmonic mean mass. That analysis is by our own code. There is no spin–orbit coupling, dispersion term, vibrational entropy or narrowing of the gap by vibrations.", "lab_check": {"result": "This kind missed most of the marks that were set before it was compared with measurements. Only its levels passed. The figures are HSE06's, mostly for Si, Ge and GaN, and no gate oxide or silicon nitride was checked.", "levels": "Passed in HSE06 and DD-r²SCAN, and missed in the other two. 55 of 57 were found, and missed by 0.13 eV on average (10% of the gap), and by up to 0.67. DD-r²SCAN's missed by 0.13, HISS's by 0.18 and r²SCAN's by 0.28. Differences within a host missed by 0.14 eV, which is 90% of their mean size, though those over 0.2 eV had the right sign in 93% of pairs. The only three in oxides (Ga₂O₃ and ZnO) were all about 0.4 eV too shallow (34 to 71% of their depth). HSE06's gaps of GaN and AlN are 8% too narrow, and the other hybrids' 5 to 16% too wide. Oxides' gaps may be further off.", "relaxation_energies": "Missed. 20 were too large by 0.17 eV on average (53% of the measured mean), as an offset and not a factor, and the other hybrids' were larger still. In GaN about 0.07 eV of that comes from how the measured ones are defined. Changes within a host were good to 28%, and those over 0.1 eV had the right sign in 96% of pairs. Ten phonon energies were 37% too low, largely as they leave out the ions beyond the cell.", "light": "Missed. All 16 energies were too low, by 0.45 eV on average (17%; DD-r²SCAN's missed by 12% and HISS's by 11%) and by up to 1.3 in ZnO, though changes over 0.2 eV within a host all had the right sign. Ten widths in GaN were within 11% on average, but their order was unreliable.", "cross_sections": "Missed badly. 30 of 44 got a value. The 16 that release under three times their relaxation energy were off by a median factor of 10, and by up to 10⁵. The other 14 were off by a median factor of about 6,000, and by up to 10¹⁰ or more, nearly all too low, as were all 7 at attractive centres.", "barriers": "Missed. The cross-sections' own had a value for only 11, which missed by 0.02 eV on average, or as much as their size. Of the 16 classical barriers on the curves, 8 were under 0.1 eV, and the rest were 0.12 to 2.3 eV. So a high barrier or a small cross-section here doesn't show that the real capture is slow."}, "known_error": "A random sample, of 69 levels of 25 defects, was repeated in HSE06 in a cell about twice as large, at one k-point. In gaps over 2 eV the levels moved by 0.3% of the gap on average, the relaxation energies by 1.5% of their mean and the barriers by 5% of theirs. In narrower gaps those were 1.3%, 7% and 27%, the last mostly in a few cases. Cross-sections typically moved under twofold, but at worst by over 10⁵ (in Ge). By the later, fuller set of those repeats, about one in nine distances between the minima, and one in seven Huang–Rhys factors, moved by 10% or more. Searching 26 crossings in all coordinates changed their barriers by about 20% of their mean, and lowered 5 by over 0.1 eV. In a small cell, VASP's HSE06 repeated 172 sums of the two relaxation energies to 0.3% of their mean in the wider gaps, and to 0.5% in the narrower. In one more it ended in another electronic state, and was 55% higher. A barrier that rests on an extended curve is rough. Searching 61 defects again, with three times the random moves, found a lower state at 7 of their 183 stable charges (4%).", "definitions": "Q is the mass-weighted distance along the straight line from the higher charge's minimum (x = 0) to the lower's (x = 1). A charge's relaxation energy is its energy at the other's structure above its own minimum. Its phonon energy is from the cell's curvature along Q about that minimum, and its Huang–Rhys factor counts the phonons in its relaxation. A barrier on the curves is the least classical energy at which the two states meet, with the carrier at its band's edge. Tunnelling or a crossing off the line can make a real activation energy far lower, and a repulsive centre's field adds to it. Marcus's is (released − λ)²/4λ, for the mean relaxation energy λ, where the two are within twofold. A capture is inverted if it releases more than the final charge's relaxation energy. Light's energies are vertical ones, between the level and that band's edge. They're given where they lie in the gap and both charges keep the carrier on the defect, and don't show that it glows. A width is at half height, for a Gaussian. It takes one vibration along the line for all those in the cell, and so is narrower than they would give wherever soft and stiff ones both take part. A cross-section is for direct capture by many phonons alone, into one final structure, and is the coefficient over √(3kT/m), with the density-of-states mass. It leaves out capture through excited or hydrogen-like states, other vibrations, Auger capture and light, so a real one can be far larger. The carrier is taken to be in its band, though many oxides trap holes by themselves. A host's atom between the sites, with an empty site beside it, has sometimes just swung aside by about 1 Å, with its bonds whole. A small v is a vacancy.", "notes_with_values_in_HSE06_unless_they_name_another_method": ["In this host HSE06 traps a hole with no defect, about 0.35 eV from its band's edge. So a defect binds one only by as much as its level is deeper than that.", "Some of these results are doubtful; see the notes after them."], "band_gap_eV": {"HSE06": 5.62, "DD-r²SCAN": 6.33, "HISS": 6.49, "r²SCAN": 4.47}, "level_above_valence_band_eV": {"HSE06": 0.85, "DD-r²SCAN": 1.21, "HISS": 1.3, "r²SCAN": 0.25}, "distance_between_the_minima_u½Å": {"HSE06": 2.92, "DD-r²SCAN": 2.91, "HISS": 2.98, "r²SCAN": 2.48}, "longest_move_of_an_atom_Å": {"HSE06": 0.26, "DD-r²SCAN": 0.26, "HISS": 0.27, "r²SCAN": 0.21}, "part_of_each_relaxation_energy_from_ions_beyond_the_cell_eV": 0.29, "states": [{"charge": -1, "net_spin_μB": 1, "structure_in_HSE06": "One La lies on a 7-fold site of Zr, with 8 O at 2.27 to 2.84 Å. One Y lies on a 7-fold site of Hf, with 7 O at 2.19 to 2.31 Å. Those two atoms are 3.78 Å apart.", "relaxation_is_a_rough_one_from_an_extended_curve_in": "HSE06, DD-r²SCAN and r²SCAN", "relaxation_energy_eV": {"HSE06": 1.06, "DD-r²SCAN": 1.17, "HISS": 1.3, "r²SCAN": 0.67}, "phonon_energy_meV": {"HSE06": 32, "DD-r²SCAN": 33, "HISS": 35, "r²SCAN": 25}, "Huang_Rhys_factor": {"HSE06": 28.0, "DD-r²SCAN": 30.0, "HISS": 33.0, "r²SCAN": 19.0}}, {"charge": -2, "net_spin_μB": 0, "structure_in_HSE06": "One La lies on a 7-fold site of Zr, with 8 O at 2.23 to 2.87 Å. One Y lies on a 7-fold site of Hf, with 7 O at 2.19 to 2.32 Å. Those two atoms are 3.78 Å apart.", "relaxation_energy_eV": {"HSE06": 1.57, "DD-r²SCAN": 1.62, "HISS": 1.74, "r²SCAN": 1.13}, "phonon_energy_meV": {"HSE06": 34, "DD-r²SCAN": 35, "HISS": 36, "r²SCAN": 33}, "Huang_Rhys_factor": {"HSE06": 41.0, "DD-r²SCAN": 41.0, "HISS": 44.0, "r²SCAN": 29.0}}], "electron_capture": {"reaction": "La_Zr–Y_Hf(-1) + e⁻ → La_Zr–Y_Hf(-2)", "centre": "repulsive", "energy_released_eV": {"HSE06": 4.77, "DD-r²SCAN": 5.12, "HISS": 5.19, "r²SCAN": 4.22}, "Marcus's_barrier_eV": {"HSE06": 2.26, "DD-r²SCAN": 2.49, "HISS": 2.22, "r²SCAN": "over 2.5"}, "emitted_light_eV": {"HSE06": 3.2, "DD-r²SCAN": 3.5, "HISS": 3.45, "r²SCAN": 3.09}, "its_width_at_0_K_eV": {"HSE06": 0.66, "DD-r²SCAN": 0.67, "HISS": 0.69, "r²SCAN": 0.6}, "absorbed_light_that_frees_the_carrier_eV": {"HISS": 6.49}, "doubts_on_the_cross_section": "In HSE06 the capture releases over three times its relaxation energy, where one vibration gives far too little, and other routes usually take over.", "direct_multiphonon_cross_section_at_300_K_cm²": {"HSE06": "under 1e-24", "DD-r²SCAN": "under 1e-24", "HISS": "under 1e-24", "r²SCAN": "under 1e-24"}, "in_HSE06": {"coupling_eV_per_u½Å": 0.021, "coupling_taken_at": "La_Zr–Y_Hf(-1)", "Sommerfeld_factor_at_300_K": 0.015}}, "hole_capture": {"reaction": "La_Zr–Y_Hf(-2) + h⁺ → La_Zr–Y_Hf(-1)", "centre": "attractive", "energy_released_eV": {"HSE06": 0.85, "DD-r²SCAN": 1.21, "HISS": 1.3, "r²SCAN": 0.25}, "barrier_rests_on_an_extended_curve_in": "HSE06, DD-r²SCAN and r²SCAN", "barrier_on_the_curves_eV": {"HSE06": 0.01, "DD-r²SCAN": 0.0, "HISS": 0.0, "r²SCAN": 0.07}, "Marcus's_barrier_eV": {"HSE06": 0.04, "DD-r²SCAN": 0.01, "HISS": 0.01, "r²SCAN": 0.12}, "absorbed_light_that_frees_the_carrier_eV": {"HSE06": 2.42, "DD-r²SCAN": 2.83, "HISS": 3.04, "r²SCAN": 1.37}, "doubts_on_the_cross_section": "A value over 1.7e-14 cm² passes what s-wave scattering allows at 300 K, so it only shows that the capture is very fast.", "direct_multiphonon_cross_section_at_300_K_cm²": {"HSE06": 4.1e-13, "DD-r²SCAN": 6.3e-13, "HISS": 7.3e-13, "r²SCAN": 3.8e-14}, "its_range_among_the_hybrids_in_decades": 0.3, "in_HSE06": {"coupling_eV_per_u½Å": 0.035, "coupling_taken_at": "La_Zr–Y_Hf(-1)", "Sommerfeld_factor_at_300_K": 18.0, "coefficient_at_300_K_cm³_per_s": 3e-06, "cross_section_cm²": {"150 K": 8.7e-13, "450 K": 2.5e-13}, "its_activation_energy_near_300_K_eV": -0.03}}, "agreement_between_methods": {"the_level_lies": {"in the gap's lower half": "HSE06, DD-r²SCAN, HISS and r²SCAN"}, "the_lower_barrier_on_the_curves_is": {"the hole's": "HSE06, DD-r²SCAN, HISS and r²SCAN"}, "the_electron's_capture_is": {"inverted": "HSE06, DD-r²SCAN, HISS and r²SCAN"}, "the_hole's_capture_is": {"not inverted": "HSE06 and r²SCAN", "inverted": "DD-r²SCAN and HISS"}, "range_of_λ_among_the_hybrids_as_percent_of_its_mean": 14}, "atoms_in_HSE06": {"orbital_that_takes_the_carrier": "By Löwdin's projections at x = 0.5 and one k-point, which can make like atoms differ, it has 42% on O8 (mostly p), 29% on O16 (mostly p) and 6% on La1 (mostly p), and 11% on the half of the atoms that is furthest from the defect.", "bonds_and_near_distances_that_change_most_Å_from_-1_to_-2": ["O8–O16 2.08 → 2.41", "Zr1–O5 3.006 → 3.246", "Hf2–O16 2.192 → 2.075", "O8–La1 2.330 → 2.226", "Hf1–O17 2.144 → 2.231", "Zr1–O15 2.055 → 2.142", "Hf1–O8 2.066 → 1.990"], "columns": "atom | place at x = 0, in Å from the defect's middle | move to x = 1, in Å | moments at x = 0 and 1, in μB | Bader charges likewise", "nearest_atoms": ["La1 | -1.41 -0.07 -1.26 | -0.02 0.04 0.01 | 0.05 0.00 | 2.20 2.18", "Y1 | 1.41 0.07 1.26 | -0.01 -0.02 -0.01 | 0.00 0.00 | 2.27 2.26", "O1 | 0.38 -1.62 0.32 | 0.00 -0.02 -0.01 | 0.00 0.00 | -1.40 -1.40", "O2 | -0.03 1.14 2.59 | 0.00 -0.01 0.01 | 0.00 0.00 | -1.39 -1.39", "O3 | 2.01 -0.97 3.18 | 0.00 0.00 0.01 | 0.00 0.00 | -1.37 -1.37", "O5 | 3.18 -1.05 0.38 | 0.04 0.05 0.05 | 0.00 0.00 | -1.39 -1.39", "O7 | 2.71 1.47 2.55 | 0.00 -0.01 0.00 | 0.00 0.00 | -1.39 -1.39", "O8 | -0.62 -2.09 -2.12 | 0.05 0.24 -0.09 | 0.49 0.00 | -1.04 -1.35", "O9 | -3.39 -1.03 -2.13 | -0.02 0.01 0.00 | 0.00 0.00 | -1.36 -1.36", "O10 | -2.17 -1.00 0.78 | -0.01 0.01 0.02 | 0.00 0.00 | -1.37 -1.37", "Zr1 | 1.23 -2.66 -1.25 | -0.13 -0.03 -0.11 | 0.00 0.00 | 2.73 2.73", "Hf1 | -1.24 -2.69 -4.00 | 0.06 0.01 0.08 | 0.00 0.00 | 2.75 2.75", "O15 | 2.51 -3.68 -0.01 | -0.02 0.03 -0.03 | 0.00 0.00 | -1.39 -1.40", "O17 | -2.78 -3.63 -5.16 | 0.00 -0.01 0.02 | 0.00 0.00 | -1.39 -1.39", "Hf2 | 1.50 -5.00 -3.88 | -0.03 0.00 0.00 | 0.02 0.00 | 2.77 2.77"]}, "curves_in_HSE06": {"columns": "x | Q in u½Å | the cell's energy in eV above its own minimum, of La_Zr–Y_Hf(-1) | of La_Zr–Y_Hf(-2). Brackets mark a point that the curve leaves out, as one charge's electrons are changing their state there or before it, and a dash one that wasn't obtained.", "points": ["-1.41 | -4.13 | 2.608 | (7.821)", "-1.06 | -3.10 | 1.415 | 5.790", "-0.72 | -2.10 | 0.619 | 3.975", "-0.38 | -1.12 | 0.165 | 2.515", "0.00 | 0.00 | 0.000 | 1.283", "0.25 | 0.73 | 0.062 | 0.710", "0.50 | 1.46 | 0.229 | 0.311", "0.75 | 2.19 | 0.460 | 0.077", "1.00 | 2.92 | (0.657) | 0.000", "1.34 | 3.90 | (0.800) | 0.136", "1.71 | 4.99 | – | 0.596", "2.09 | 6.11 | – | 1.398", "2.49 | 7.28 | – | 2.600"]}, "host_crystal": {"primitive_cell_Å": ["0.0000 5.0511 0.0000", "-0.0077 0.0000 5.0781", "5.2654 0.0000 -0.0080"], "supercell_matrix": [[-2, 1, -1], [1, -2, -1], [-1, -2, 1]], "nearest_image_Å": 12.5, "means_over_directions_in_r²SCAN": {"optical_permittivity": 4.88, "static_permittivity": 23.6, "mean_longitudinal_optical_phonon_meV": 83}, "masses_of_one_band_and_valley_in_HSE06": {"electron": {"density_of_states": 1.8, "harmonic_mean": 1.8}, "hole": {"density_of_states": 2.5, "harmonic_mean": 1.7}}}, "notes_on_the_results": {"notes_with_values_in_HSE06_unless_they_name_another_method": ["La_Zr–Y_Hf(-1) is never the lowest charge (a negative U), by at least 0.24 eV: 0 and -2 are equal at 1.09 eV from the valence band's edge.", "In the search for starts this pair at -2 lay above its separated parts at every Fermi level, so there it isn't bound, and would last only while they can't move."]}, "run_times": ["HSE06 relaxation and search for lower electronic states in our DFT code, 3 runs (144 atoms): 31 to 36 s each on one H100.", "HSE06 in our DFT code: both charges' relaxations, the points of both curves, and the searches for lower electronic states (144 atoms): 238 s on one H100.", "HSE06 relaxation of the perfect supercell, and band edges in the primitive cell, in our DFT code (144 atoms): 24 s on one H200.", "HSE06 electron–phonon couplings with the band edges in our DFT code (144 atoms): 137 s on one H100.", "DD-r²SCAN in our DFT code: both charges' relaxations, the points of both curves, and the searches for lower electronic states (144 atoms): 283 s on one H100.", "DD-r²SCAN relaxation of the perfect supercell, and band edges in the primitive cell, in our DFT code (144 atoms): 24 s on one H200.", "HISS in our DFT code: both charges' relaxations, the points of both curves, and the searches for lower electronic states (144 atoms): 279 s on one H100.", "HISS relaxation of the perfect supercell, and band edges in the primitive cell, in our DFT code (144 atoms): 34 s on one H200.", "r²SCAN in our DFT code: both charges' relaxations, the points of both curves, and the searches for lower electronic states (144 atoms): 1,148 s on 32 vCPUs (Intel Xeon Platinum 8488C).", "r²SCAN relaxation of the perfect supercell, and band edges in the primitive cell, in our DFT code (144 atoms): 17 s on 32 vCPUs (AMD EPYC)."]}